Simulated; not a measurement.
{"formula": "Na2BaCeSe4", "space_group": "P2/m", "property": "Bader charges", "method": {"name": "r²SCAN+rVV10, with Bader's analysis of the density", "program": "our DFT code", "known_error": "In our tests on over 100 crystals, our DFT code's and VASP's mean charges of an element differed by 0.01 e in the median, and by about 0.3 e at most, in perchlorates, where our DFT code's match a calculation with all the electrons."}, "notes": ["A Bader charge is not an oxidation state: in a salt it's usually smaller, and in an alloy it also counts how the atoms share the space.", "Our own script averages the atoms' charges, and gives any maximum of the density on a bond between two like atoms of a non-metal or metalloid to those atoms.", "The remaining notes are on the crystal's structure and ground state.", "r²SCAN leaves the 4f electron of trivalent Ce at the Fermi level, which can make an insulator a metal. A partly filled 4f shell has several states in r²SCAN, and a calculation can end in one that is up to 0.1 eV per atom above the lowest."], "caution": "The crystal's structure or ground state is in some doubt; see the notes after the results.", "values": {"mean_charges_e": {"Na": 0.86, "Ba": 1.4, "Ce": 1.87, "Se": -1.25}, "mean_basin_volumes_Å3": {"Na": 10.3, "Ba": 26.8, "Ce": 20.1, "Se": 40.7}}, "structure": {"cell": {"a": 7.253, "b": 4.373, "c": 7.756, "beta": 110.69}, "sites": [["Na", "1a", 0, 0, 0], ["Na", "1f", 0, 0.5, 0.5], ["Ba", "1e", 0.5, 0.5, 0], ["Ce", "1g", 0.5, 0, 0.5], ["Se", "2m", 0.2571, 0, 0.7139], ["Se", "2n", 0.2615, 0.5, 0.2772]], "relaxed_in": "r²SCAN+rVV10", "starting_structure": "a calculated one from the Alexandria database"}, "ground_state": {"method": "r²SCAN+rVV10", "program": "our DFT code", "energy_above_hull_meV_per_atom": 62, "magnetic_order": "none"}, "notes_on_the_results": {"notes": ["The remaining notes are on the crystal's structure and ground state.", "At its size, the gap in r²SCAN+rVV10 is typically 20 to 40% too narrow, by our tests, and can be under half the real one.", "Its Ce comes out tetravalent, with no moment, which is doubtful in a compound without N, O, F or Cl: in our tests Ce was trivalent in all 30 such compounds that had a gap and a measured structure, though most of their formulas ask for that. So the real crystal, if it exists, may have moments on Ce, and then a narrower gap or none, whatever the method's usual error."]}, "run_times": {"this_property": ["Our DFT code, r²SCAN+rVV10 single point with Bader charges (8 atoms, 168 k-points): 71 s on 4 vCPUs (Intel Xeon)."]}}